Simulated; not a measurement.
{"formula": "Sc4PdCu3", "space_group": "P4/mmm", "property": "plasma frequency and Fermi velocity", "method": {"name": "r²SCAN", "program": "The DFT code and BoltzTraP2 26.3.1", "known_error": "In our tests on 28 metals, its plasma frequencies missed the measured ones by 13% in the median and were mostly too high, most of all in the magnets Fe and FeSn, at 1.7 and 2.6 times the measured."}, "notes": ["BoltzTraP2 interpolated the bands from 900 irreducible k-points. The sums over the Fermi surface are at 300 K, without spin–orbit coupling. The plasma frequency is Drude's, unscreened. All electrons are taken to have one mean free path λ, which isn't calculated. Correlations that make electrons heavier are left out."], "structure": {"cell": {"a": 3.254, "c": 12.989}, "sites": [["Sc", "2g", 0, 0, 0.1282], ["Sc", "2g", 0, 0, 0.3757], ["Pd", "1c", 0.5, 0.5, 0], ["Cu", "1d", 0.5, 0.5, 0.5], ["Cu", "2h", 0.5, 0.5, 0.2522]], "relaxed_in": "r²SCAN", "starting_structure": "a calculated one from the Alexandria database"}, "values": {"plasma_frequency_eV": 5.29, "rms_fermi_velocity_1e5_m_per_s": 5.16, "resistivity_times_mean_free_path_1e-16_ohm_m2": 9.45, "lowest_plasma_frequency_eV": 5.05, "highest_plasma_frequency_eV": 5.41, "resistivity_times_mean_free_path_along_best_axis_1e-16_ohm_m2": 8.87, "resistivity_times_mean_free_path_along_worst_axis_1e-16_ohm_m2": 10.9}, "ground_state": {"method": "r²SCAN", "program": "dft", "energy_above_hull_meV_per_atom": 3, "magnetic_order": "none"}, "notes_on_the_results": {"notes": ["The plasma frequency is 5.41 eV in the ab plane and 5.05 along c, with a root mean square of 5.29. On their own k-mesh, these sums have 0.69 states per eV and atom at the Fermi level.", "The resistivity times λ is 8.87 × 10⁻¹⁶ Ω m² in the ab plane and 10.9 along c, with a harmonic mean of 9.45."]}, "run_times": {"this_property": ["r²SCAN single point with band energies, 2 runs (8 atoms, 324 k-points): 17 s (bands at 70 k-points) and 18 s (bands at 162 k-points) on 4 vCPUs (AMD EPYC).", "r²SCAN single point with band energies, 5 runs (8 atoms, 324 k-points): from 10 s (bands at 360 k-points) to 17 s (bands at 900 k-points) on 16 vCPUs (AMD EPYC), summing to 68 s.", "BoltzTraP2, band interpolation and Boltzmann transport, 4 runs (8 atoms, 8 bands): from 9 s (70 irreducible k-points) to 17 s (900 irreducible k-points) on 4 vCPUs (AMD EPYC), summing to 51 s.", "Together these used 24 vCPU-minutes."]}}